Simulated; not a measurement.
{"formula": "GaP2O6F", "space_group": "C2/c", "property": "Bader charges", "method": {"name": "r²SCAN, with Bader's analysis of the density", "program": "our DFT code", "known_error": "In our tests on over 100 crystals, our DFT code's and VASP's mean charges of an element differed by 0.01 e in the median, and by about 0.3 e at most, in perchlorates, where our DFT code's match a calculation with all the electrons."}, "notes": ["Sites are numbered by element in the order of the structure's list, and are given only where an element's atoms differ by 0.05 e or more.", "A Bader charge is not an oxidation state: in a salt it's usually smaller, and in an alloy it also counts how the atoms share the space.", "Our own script averages the atoms' charges, and gives any maximum of the density on a bond between two like atoms of a non-metal or metalloid to those atoms.", "The remaining notes are on the crystal's structure and ground state.", "The gap in r²SCAN is typically 20 to 30% too narrow, by our tests."], "values": {"mean_charges_e": {"Ga": 2.21, "P": 3.91, "O": -1.54, "F": -0.79}, "charges_of_unlike_sites_e": {"O1": -1.5, "O2": -1.52, "O3": -1.6}, "mean_basin_volumes_Å3": {"Ga": 6.9, "P": 2.8, "O": 15.6, "F": 17.1}}, "structure": {"cell": {"a": 10.956, "b": 11.875, "c": 4.208, "beta": 111.11}, "sites": [["Ga", "4e", 0, 0.2237, 0.25], ["P", "8f", 0.2322, 0.4203, 0.5541], ["O", "8f", 0.1279, 0.1073, 0.369], ["O", "8f", 0.1324, 0.3369, 0.3649], ["O", "8f", 0.2045, 0.4575, 0.8809], ["F", "4e", 0, 0.774, 0.25]], "relaxed_in": "r²SCAN", "starting_structure": "a calculated one from the Alexandria database"}, "ground_state": {"method": "r²SCAN", "program": "our DFT code", "energy_above_hull_meV_per_atom": 73, "magnetic_order": "none"}, "notes_on_the_results": {"notes": ["The basins leave out 4% of the cell, where the density is under 0.001 electrons per bohr³."]}, "run_times": {"this_property": ["Our DFT code, r²SCAN single point with Bader charges (20 atoms, 160 k-points): 15 s on 16 vCPUs (AMD EPYC)."]}}